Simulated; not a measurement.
{"formula": "Cu2FeGeSe4", "space_group": "I-42m", "property": "vacancy", "of": {"defect": "Fe vacancy", "charge": 0}, "method": {"name": "r²SCAN supercell, relaxed in a fixed cell", "program": "dft", "known_error": "In 25 pure metals the vacancy's energy was 0.3 eV from the measured one on average and up to 1.1 eV off, and five vacancies other than O's in compounds with a gap were 0.2 to 1.1 eV too low; no alloy or metallic compound was checked, and of magnetic compounds only two oxides, whose O vacancies were 0.3 and 0.9 eV too high."}, "notes": ["It is in an antiferromagnetic supercell of 64 atoms that repeats every 11.2 Å.", "In the compound the chemical potential of Fe is at most its element's, and wherever it is lower, the vacancy costs less by as much.", "This functional tends to spread holes that may really be localised, with a distortion and a deep level, and no starting structure was made to localise a single one.", "Only the neutral defect was calculated, though in a crystal with a gap a charged one may cost less.", "The remaining notes are on the crystal's structure and ground state.", "r²SCAN can choose the wrong magnetic order, or give one to a crystal that really has none."], "caution": "Some of these results are doubtful; see the notes after them.", "values": {"formation_energy_with_its_atom_put_in_its_element_eV": 0.82, "the_same_with_no_atom_moved_eV": 1.14, "element_as": "ferromagnetic bcc Fe (space group Im-3m)", "change_of_net_moment_muB": null}, "structure": {"cell": {"a": 5.611, "c": 11.005}, "sites": [["Cu", "4d", 0, 0.5, 0.25], ["Fe", "2a", 0, 0, 0], ["Ge", "2b", 0, 0, 0.5], ["Se", "8i", 0.2519, 0.2519, 0.128]], "relaxed_in": "r²SCAN", "starting_structure": "a calculated one from the Materials Project"}, "ground_state": {"method": "r²SCAN", "program": "dft", "energy_above_hull_meV_per_atom": 13, "magnetic_order": "antiferromagnetic"}, "notes_on_the_results": {"notes": ["Relaxing moves the nearest atoms: 4 Se by 0.09 Å inwards.", "It has a net moment of 3.23 μB. This cell's electrons don't divide between the spins in whole numbers, as a lone defect's would, so its moment is unsure. The crystal's gap in r²SCAN is 0.54 eV, and the vacancy leaves 2.0 holes in the valence band or near it. Electrons or holes crowd the band of so small a cell, and an estimate of that, 0.15 eV, has been taken off the energy. Even so, the vacancy's energy can lie 0.5 eV from a lone one's.", "A learned potential (PET-OMat) gave DFT its first guess, and found no other low minimum by pushing the atoms around this vacancy. Three further starting structures for DFT had a new bond between two of the vacancy's anions, or one anion moved into the empty site. Those gave no clearly lower form.", "The remaining notes are on the crystal's structure and ground state.", "Without a U, the gap in r²SCAN of a compound with moments on an open d shell can be several times too narrow."]}, "run_times": {"this_property": ["The learned potential PET-OMat, relaxations of a supercell with a vacancy (63 atoms, 1 defect position): 28 s on 16 vCPUs (AMD EPYC).", "r²SCAN relaxation in a fixed cell, 5 runs (6 k-points, spin-polarised): from 73 s (64 atoms, 5 steps) to 5.2 min (63 atoms, 16 steps) on 16 vCPUs (AMD EPYC), summing to 12 min.", "r²SCAN single point, 7 runs (spin-polarised): from 30 s (16 atoms, 144 k-points) to 3.8 min (63 atoms, 36 k-points) on 16 vCPUs (AMD EPYC), summing to 9.4 min.", "r²SCAN single point (16 atoms, 24 k-points, spin-polarised): 37 s on 4 vCPUs (AMD EPYC).", "Together these used 5.9 vCPU-hours.", "Its runs, timed or not, include those on the perfect crystal, but not any shared ones behind its element's energy."]}}